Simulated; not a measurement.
{"formula": "K4Y3SbSe8", "space_group": "R-3m", "property": "relaxed structure and formation energy", "method": {"name": "r²SCAN+rVV10", "program": "dft"}, "notes": ["A learned potential took the relaxation's first steps, and DFT finished it. No distortion of lower symmetry was looked for, except any that an order of spins or orbitals brings, so the crystal may be unstable against one.", "The values with spin–orbit coupling rest on a further run, with no atom moved. All the others leave it out.", "The hull is built from a list of measured and predicted phases of these elements, in the same method. Most of those were relaxed by a learned potential and then loosely by DFT, which in a few left the potential's cell as it was.", "In our tests the cohesive energies of 22 transition metals missed by 0.4 eV per atom on average, and a compound carries its elements' errors in proportion.", "A label such as K1 counts that element's sites, in the structure's order.", "The formation energy is relative to bcc K, hcp Y (ferromagnetic in r²SCAN+rVV10, unlike the real metal; the moments lower that metal by about 40 meV per Y atom), rhombohedral Sb and trigonal Se.", "Our list of phases has no other structure of this formula, so none was compared.", "The gap in r²SCAN+rVV10 is typically 20 to 30% too narrow, by our tests."], "caution": "Some of these results are doubtful; see the notes after them.", "structure": {"cell": {"a": 8.372, "c": 22.639}, "sites": [["K", "3a", 0, 0, 0], ["K", "9e", 0.5, 0, 0], ["Y", "9d", 0.5, 0, 0.5], ["Sb", "3b", 0, 0, 0.5], ["Se", "6c", 0, 0, 0.2361], ["Se", "18h", 0.1662, 0.8338, 0.0974]], "relaxed_in": "r²SCAN+rVV10", "before_relaxation": {"source": "a calculated one from the Alexandria database", "space_group": "R-3m", "cell": {"a": 8.462, "c": 23.016}, "sites": [["K", "3a", 0, 0, 0], ["K", "9e", 0.5, 0, 0], ["Y", "9d", 0.5, 0, 0.5], ["Sb", "3b", 0, 0, 0.5], ["Se", "6c", 0, 0, 0.2352], ["Se", "18h", 0.166, 0.834, 0.0983]]}}, "values": {"formation_energy_eV_per_atom": -1.743, "energy_above_hull_meV_per_atom": 5, "cohesive_energy_eV_per_atom": 4.31, "band_gap_eV": 2.17, "density_g_per_cm3": 4.27, "volume_Å3_per_atom": 28.63, "magnetic_order": "none", "formation_energy_with_spin_orbit_eV_per_atom": -1.74, "band_gap_with_spin_orbit_eV": 2.15, "dimensions_of_bonding": 3, "is_polar": false, "nearest_neighbours_Å": {"Y–Se": 2.88, "Sb–Se": 2.89, "K–Se": 3.27}, "neighbours": {"K1": "6 Se at 3.27 Å [KSe₆ octahedron, angles 79 to 101°]", "K2": "6 Se at 3.27 Å [KSe₆ octahedron, angles 80 to 100°]", "Y": "6 Se at 2.88 Å [YSe₆ octahedron, angles 87 to 93°]", "Sb": "6 Se at 2.89 Å [SbSe₆ octahedron, angles 87 to 93°]", "Se1": "3 Y at 2.88 Å and 3 K at 3.27 Å", "Se2": "2 Y at 2.88 Å, 1 Sb at 2.89 Å and 3 K at 3.27 Å"}, "lowest_mixture_of_other_formulas": [{"formula": "KYSe2", "space_group": "R-3m", "share_of_atoms": 0.75, "formation_energy_eV_per_atom": -2.06, "structure_is_by_analogy": true}, {"formula": "KSbSe2", "space_group": "P-1", "share_of_atoms": 0.25, "formation_energy_eV_per_atom": -0.814, "structure_is_from": "the Materials Project"}], "energy_above_that_mixture_meV_per_atom": 5}, "notes_on_the_results": {"notes": ["Through its 6 Se, Y shares edges with 4 Y and 2 Sb. Through its 6 Se, Sb shares edges with 6 Y. That count leaves out K.", "No moments survive from a start with parallel spins.", "Whether the band gap is direct is left open, since the calculated cell is nearly 4 copies of a smaller one, whose bands it folds together."], "on_the_method": {"known_error": "On compounds with a large volume per atom in our tests, it missed measured formation enthalpies by 0.06 eV per atom and volumes by 1.7% on average. Its competing phases and elements may have used any of our builds. Put on one zero, their energies agreed within 0.13 meV per atom in nine of ten, but about one magnetic run in fifty ended in another state."}}, "run_times": {"relaxation_and_ground_state": ["The learned potential PET-MAD, first guess at the structure, which DFT may not use (16 atoms): 15 s on 4 vCPUs (AMD EPYC).", "r²SCAN+rVV10 single point, 3 runs (16 atoms): from 9 s (16 k-points) to 27 s (25 k-points, spin-polarised) on 4 vCPUs (Intel Xeon), summing to 59 s.", "r²SCAN+rVV10 relaxation (16 atoms, 25 k-points, 5 steps): 12 s on 16 vCPUs (Intel Xeon).", "r²SCAN+rVV10 single point with band energies, 2 runs (16 atoms, 25 k-points): 8 s (bands at 36 k-points) and 12 s (bands at 45 k-points) on 16 vCPUs (Intel Xeon).", "r²SCAN+rVV10 single point with band energies (16 atoms, 25 k-points, bands at 15 k-points): 29 s on 4 vCPUs (Intel Xeon).", "r²SCAN+rVV10+SOC single point with band energies (16 atoms, 16 k-points, bands at 8 k-points): 20 s on 16 vCPUs (Intel Xeon).", "Together these used 21 vCPU-minutes."]}}